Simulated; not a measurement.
{"formula": "PbBi2Nb2O9", "space_group": "Cmc2_1", "property": "lattice thermal conductivity", "of": {"temperature_K": 600}, "method": {"name": "the phonons' Boltzmann equation with three-phonon, four-phonon and isotope scattering, and wave-like tunnelling between branches, on forces from r²SCAN", "program": "The DFT code, phono3py 4.13 and FourPhonon 1.3, with our own scripts for the force constants", "known_error": "In our tests near 300 K, some in PBEsol, crystals that were too anharmonic for this method or had imaginary modes came out at 0.3 to 4 times the measured value."}, "notes": ["The crystal is taken as perfectly ordered, and any mixing of its elements on one kind of site, as in a solid solution, would usually lower the conductivity, and greatly if their masses differ widely.", "Wavevectors q are in the reciprocal axes of the conventional cell.", "The vibrations are calculated without spin–orbit coupling, which can shift them with such heavy atoms."], "caution": "Some of these results are doubtful; see the notes after them.", "values": {"conductivity_W_per_m_K": null}, "structure": {"cell": {"a": 24.987, "b": 5.599, "c": 5.64}, "sites": [["Pb", "4a", 0, 0.2457, 0], ["Bi", "8b", 0.2001, 0.2788, 0.062], ["Nb", "8b", 0.0848, 0.2496, 0.4782], ["O", "4a", 0, 0.2095, 0.4309], ["O", "8b", 0.071, 0.4879, 0.7079], ["O", "8b", 0.0858, 0.0204, 0.1792], ["O", "8b", 0.158, 0.3081, 0.4372], ["O", "8b", 0.2498, 0.0199, 0.2608]], "relaxed_in": "r²SCAN", "starting_structure": "a calculated one from the Materials Project"}, "ground_state": {"method": "r²SCAN", "program": "dft", "energy_above_hull_meV_per_atom": 0, "magnetic_order": "none"}, "notes_on_the_results": {"notes": ["The conductivity isn't settled, since at 600 K the calculated widths of its phonons are on average 15.0% of their frequencies, counting none as over 100%, and we trust this perturbation theory only up to 8%. The fitted force constants give no imaginary phonon.", "The solution itself came to 1.21 W/(m K), as a mean over directions. That and the figures below may be far off, and count as no values. In our tests, crystals that were too anharmonic mostly came out at 0.4 to 0.9 times their measured conductivities, but CuI at 4 times. The force constants were fitted to the forces in 70 randomly displaced supercells, with Born charges found by perturbation theory with r²SCAN.", "By direction, the solution came to 0.99 W/(m K) along a, 1.30 along b and 1.33 along c.", "The heat capacity is 2.77 MJ/(m³ K). In displacements as large as classical thermal motion's, the cubic forces are 21% of the harmonic ones. The strongest bonds set that figure, which says little of a loosely held atom. Over all the modes, most of which carry little heat, the phonons' widths are on average 15.0% of their frequencies. Four-phonon collisions make 23% of the scattering of those that carry the heat.", "Half of the heat is carried by phonons below 145 cm⁻¹, and nine tenths below 653, in a spectrum that reaches 878. Half is carried by free paths of over 0.38 nm, in modes that hold 8.7% of the heat capacity. Half is carried by phonons that are faster than 1.8 km/s, and half by those that live longer than 0.22 ps. These medians follow whichever modes still carry the heat, so more scattering can raise them.", "By frequency, in steps of 100 cm⁻¹ from zero, the shares of the heat are 37, 20, 11, 7, 5, 6, 5, 3 and 6%. By branch, counted from the lowest at each wavevector, the first 6 carry 10, 12, 7, 2, 1 and 1%, and the other 78 together 67%.", "These are the 8 modes with the largest shares of the heat on this mesh of 150 wavevectors, each with its number of equivalent wavevectors, its frequency, speed and lifetime, and their joint share: branch 2 at q = (1/3, 0, 0), ×2, 12 cm⁻¹, 2.8 km/s, 16 ps, 3.6%; branch 3 at q = (1/3, 0, 0), ×2, 15 cm⁻¹, 3.1 km/s, 13 ps, 3.6%; branch 1 at q = (1/3, 0, 0), ×2, 12 cm⁻¹, 2.5 km/s, 13 ps, 2.5%; branch 1 at q = (1/3, 1/5, 0), ×4, 27 cm⁻¹, 1.8 km/s, 2.0 ps, 1.4%; branch 1 at q = (1/3, 0, 1/5), ×4, 22 cm⁻¹, 2.1 km/s, 1.4 ps, 1.3%; branch 2 at q = (2/3, 0, 1/5), ×4, 29 cm⁻¹, 1.9 km/s, 1.9 ps, 1.1%; branch 2 at q = (1/3, 1/5, 0), ×4, 32 cm⁻¹, 1.8 km/s, 1.5 ps, 1.0%; branch 3 at q = (2/3, 0, 0), ×2, 28 cm⁻¹, 2.2 km/s, 5.4 ps, 1.0%. The modes nearest Γ also stand for the longer waves that the mesh misses, so their shares, and those of the lowest frequencies, depend on the mesh. The four-phonon rates are sampled at random, so the lifetime and share of a mode that is scattered mostly that way can be far off.", "It would be 9% higher without four-phonon scattering, the same with one isotope of each element, and the same by relaxation times, which treat every collision as resisting the flow. Tunnelling between modes gives 77% of it, or 0.93 W/(m K), which is left out of the shares of the heat above. In grains of 100 nm, whose walls scatter every phonon, it is 1.20 W/(m K), or 99% as much. That includes 0.93 W/(m K) of tunnelling, which was calculated again with the walls' scattering added to the modes' widths. Of the heat in those grains, tunnelling aside, half is carried below 146 cm⁻¹ and nine tenths below 660, and the lowest three branches carry 28%. With tunnelling, the conductivity within such a grain is 0.98 W/(m K) along a, 1.30 along b and 1.33 along c. Tunnelling isn't calculated again for the mean values without four-phonon scattering and with one isotope of each element, but is held at 0.93 W/(m K).", "By the fitted force constants, the lowest optical mode at Γ is 39 cm⁻¹, moving the atoms mostly along b, with 50% of its kinetic energy on Bi, 33% on Pb and 10% on Nb; and the lowest mode of the waves that double the cell, at the zone-boundary point q = (1, 0, 0), is 28 cm⁻¹, moving the atoms mostly along b, with 93% of its kinetic energy on Bi. Under 40 cm⁻¹ the fit can be off by tens of cm⁻¹, and can hide a weak instability. A mode can be low because its atoms are heavy, so these shares needn't show which atom is held most loosely.", "At 600 K its phonons are strongly damped. Heat then also shifts their frequencies, which is left out, and can change the value by a third or more.", "A separate calculation of its harmonic spectrum, by frozen waves, found no imaginary mode at its own wavevectors.", "The remaining notes are on the crystal's structure and ground state.", "Without spin–orbit coupling, a wide gap in r²SCAN of an oxide of Bi is typically within about 10% of the measured edge of absorption."]}, "run_times": {"this_property": ["Drawing of randomly displaced supercells: 2 s on 4 vCPUs (AMD EPYC).", "r²SCAN single point, 68 runs: from 6 s (84 atoms, 3 k-points) to 69 s (84 atoms, 12 k-points) on 16 vCPUs, summing to 26 min.", "r²SCAN single point, 6 runs (84 atoms, 2 k-points): 35 to 42 s each on 4 vCPUs (Intel Xeon), summing to 3.9 min.", "r²SCAN DFPT permittivity and Born charges with their ground state (28 atoms, 36 k-points, further k-points of its own for the field's response): 8.0 min on 4 vCPUs (AMD EPYC 7R43).", "phono3py and FourPhonon, phonon Boltzmann transport with three-phonon scattering and randomly sampled four-phonon processes, after a fit of force constants to given forces (28 atoms, 150 three-phonon q-points): 8.2 min on 16 vCPUs (Intel Xeon).", "Together these used 10 vCPU-hours."]}}